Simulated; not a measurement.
{"formula": "TiFe", "space_group": "Pm-3m", "property": "relaxed structure and ground state", "method": {"name": "MS2", "program": "VASP 6.6.1", "in_general": "The crystal is relaxed with density functional theory in VASP, a plane-wave PAW code, using MS2, a meta-GGA functional, with spin. DFT starts from a learned potential's guess (PET-MAD or PET-OMat) where that lies near the starting structure, and from the starting structure too where the guess goes far. A few collinear magnetic orders are tried wherever a moment survives, and the relaxation keeps the starting symmetry unless such an order lowers it. All this is at 0 K, for perfectly ordered crystals, without zero-point energy, spin–orbit coupling, a Hubbard U or long-range dispersion forces. VASP gives the energies, forces and stresses, and our own optimiser moves the atoms and the cell, with the stress corrected for the finite cutoff. In our tests, runs on one structure settled in states up to 0.17 eV per atom apart, and volumes were up to 8% too small."}, "values": {"volume_Å3_per_atom": 12.68, "density_g_per_cm3": 6.79, "formation_energy_eV_per_atom": -0.489, "band_gap_eV": 0.0, "magnetic_order": "none"}, "structure": {"cell": {"a": 2.938}, "sites": [["Ti", "1a", 0, 0, 0], ["Fe", "1b", 0.5, 0.5, 0.5]], "relaxed_in": "MS2", "starting_structure": "a measured one from the Crystallography Open Database", "before_relaxation": {"space_group": "Pm-3m", "cell": {"a": 2.976}, "sites": [["Ti", "1a", 0, 0, 0], ["Fe", "1b", 0.5, 0.5, 0.5]]}}, "measured": ["Measured at an unlisted temperature: a = 2.976 Å (Ray et al., Metallurgical Transactions 3, 627, 1972; COD 1522778). The relaxed volume is 3.8% smaller."], "notes_on_the_results": {"notes": ["Relaxed TiFe: space group Pm-3m, 2 atoms in the primitive cell, 12.68 Å³ per atom, 6.79 g/cm³", "Neighbours: Ti has 8 Fe at 2.54 Å and 6 Ti at 2.94 Å. Fe has 8 Ti at 2.54 Å and 6 Fe at 2.94 Å.", "Formation energy: −0.489 eV per atom, from hcp Ti (space group P6_3/mmc) and ferromagnetic bcc Fe (space group Im-3m).", "Magnetism: no moments. No lower state came from starting with parallel or opposed spins.", "Band gap (MS2): none, so it is a metal. Its electrons could fill whole bands, but these overlap the next by at least 1.43 eV. The density of states at the Fermi level, averaged over about 0.1 eV, is 0.20 per eV per atom."]}, "run_times": {"this_calculation": ["VASP, MS2 single point, 15 runs (light settings): from 35 s (2 atoms, 1,458 k-points) to 22 min (8 atoms, 512 k-points, spin-polarised) on 4 vCPUs, summing to 65 min.", "The learned potential PET-OMat, finite-difference Hessian to precondition DFT's relaxation, 2 runs (2 atoms): 8 to 10 s each on 4 vCPUs.", "VASP, MS2 relaxation, 2 runs (2 atoms, 3 steps): 2.9 min (2,048 k-points) and 3.0 min (4,394 k-points) on 4 vCPUs (AMD EPYC).", "VASP, MS2 single point with band energies (2 atoms, 13×13×13 k-mesh, bands at 176 k-points): 1.7 min on 4 vCPUs (AMD EPYC).", "Together these used 4.9 vCPU-hours."]}}